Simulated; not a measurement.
{"formula": "Zr2PdGa8", "space_group": "P4/mmm", "property": "plasma frequency and Fermi velocity", "method": {"name": "r²SCAN", "program": "The DFT code and BoltzTraP2 26.3.1", "known_error": "In our tests on 28 metals, its plasma frequencies missed the measured ones by 13% in the median and were mostly too high, most of all in the magnets Fe and FeSn, at 1.7 and 2.6 times the measured."}, "notes": ["BoltzTraP2 interpolated the bands from 1768 irreducible k-points. The sums over the Fermi surface are at 300 K, without spin–orbit coupling. The plasma frequency is Drude's, unscreened. All electrons are taken to have one mean free path λ, which isn't calculated. Correlations that make electrons heavier are left out."], "structure": {"cell": {"a": 4.203, "c": 10.69}, "sites": [["Zr", "2g", 0, 0, 0.3173], ["Pd", "1a", 0, 0, 0], ["Ga", "2e", 0, 0.5, 0.5], ["Ga", "2h", 0.5, 0.5, 0.3105], ["Ga", "4i", 0, 0.5, 0.1321]], "relaxed_in": "r²SCAN", "starting_structure": "a calculated one from the Alexandria database"}, "values": {"plasma_frequency_eV": 4.88, "rms_fermi_velocity_1e5_m_per_s": 7.6, "resistivity_times_mean_free_path_1e-16_ohm_m2": 16.4, "lowest_plasma_frequency_eV": 3.36, "highest_plasma_frequency_eV": 5.49, "resistivity_times_mean_free_path_along_best_axis_1e-16_ohm_m2": 13.3, "resistivity_times_mean_free_path_along_worst_axis_1e-16_ohm_m2": 31.3}, "ground_state": {"method": "r²SCAN", "program": "dft", "energy_above_hull_meV_per_atom": 47, "magnetic_order": "none"}, "notes_on_the_results": {"notes": ["The plasma frequency is 5.49 eV in the ab plane and 3.36 along c, with a root mean square of 4.88. On their own k-mesh, these sums have 0.27 states per eV and atom at the Fermi level.", "The resistivity times λ is 13.3 × 10⁻¹⁶ Ω m² in the ab plane and 31.3 along c, with a harmonic mean of 16.4."]}, "run_times": {"this_property": ["r²SCAN single point with band energies (11 atoms, 256 k-points, bands at 50 k-points): 18 s on 4 vCPUs (AMD EPYC).", "r²SCAN single point with band energies, 8 runs (11 atoms, 256 k-points): from 9 s (bands at 126 k-points) to 40 s (bands at 1,768 k-points) on 16 vCPUs (AMD EPYC), summing to 2.6 min.", "BoltzTraP2, band interpolation and Boltzmann transport, 5 runs (11 atoms): from 5 s (6 bands, 50 irreducible k-points) to 31 s (7 bands, 1,768 irreducible k-points) on 4 vCPUs (Intel Xeon), summing to 65 s.", "Together these used 47 vCPU-minutes."]}}